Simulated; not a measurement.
{"formula": "MgPd2Ga4", "space_group": "P4_2/mnm", "property": "electric field gradients and quadrupole couplings", "method": {"name": "r²SCAN", "program": "our DFT code", "known_error": "In our tests on 74 crystals, 83 quadrupole couplings of various elements lay typically 10% from the measured ones, and within 25% four times in five, though small ones can be far off."}, "notes": ["The gradients are for atoms at rest. Vzz is the tensor's principal value of largest size. A coupling is the size of eQVzz/h, for the isotope's tabulated quadrupole moment Q (Stone, IAEA, INDC(NDS)-0833, 2021).", "The gradient at Pd is what is left of large parts that cancel. In our repeats of gradients over 0.3 × 10²¹ V/m² that passed our other checks, our DFT code's and VASP's sizes differed by over a quarter at 3 of 36 sites of Pd and 12 of 55 of Pt."], "caution": "Some of these results are doubtful; see the notes after them.", "values": {"sites": {"Mg": {"Vzz_1e21_V_per_m2": 2.25, "asymmetry": 0.32, "isotope": "25Mg", "quadrupole_coupling_size_MHz": 10.8, "highest_NQR_line_MHz": 3.18}, "Pd": {"Vzz_1e21_V_per_m2": 2.7, "asymmetry": 0.14, "isotope": "105Pd", "quadrupole_coupling_size_MHz": 43.1, "highest_NQR_line_MHz": 12.9}, "Ga": {"Vzz_1e21_V_per_m2": -9.24, "asymmetry": 0.22, "Vzz_axis": "at right angles to c (towards a neighbouring Pd)", "isotope": "69Ga", "quadrupole_coupling_size_MHz": 38.2, "highest_NQR_line_MHz": 19.3}}}, "structure": {"cell": {"a": 8.72, "c": 3.088}, "sites": [["Mg", "2a", 0, 0, 0], ["Pd", "4f", 0.3076, 0.3076, 0], ["Ga", "8i", 0.1901, 0.5699, 0]], "relaxed_in": "r²SCAN", "starting_structure": "a calculated one from the Alexandria database"}, "ground_state": {"method": "r²SCAN", "program": "our DFT code", "energy_above_hull_meV_per_atom": 54, "magnetic_order": "none"}, "notes_on_the_results": {"notes": ["By Löwdin's projections, Ga's p orbital along the axis of Vzz holds 0.82 electrons, and the two across it 0.66 each on average. These counts move charge from anions to cations, so they compare only between sites with like neighbours, and to about 0.03 electron. In our tests an imbalance of under 0.2 electron followed the gradient poorly.", "At Mg and Pd, a coarser mesh of k-points may change the gradient by up to a quarter, or by 0.04 × 10²¹ V/m² where it is small."]}, "run_times": {"this_property": ["Our DFT code, r²SCAN single point with electric field gradients (14 atoms, 792 k-points): 13 s on 16 vCPUs (Intel Xeon).", "Our DFT code, r²SCAN single point with electric field gradients (14 atoms, 352 k-points): 47 s on 4 vCPUs (Intel Xeon).", "Our DFT code, r²SCAN single point (14 atoms, 352 k-points): 59 s on 4 vCPUs (Intel Xeon).", "Together these used 11 vCPU-minutes."]}}